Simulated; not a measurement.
{"formula": "Mg3ZnGa", "space_group": "C2/m", "property": "orbital make-up of the electronic states", "method": {"name": "r²SCAN, with Löwdin's projections of the states", "program": "our DFT code", "known_error": "In our tests on 61 crystals, our DFT code and VASP agreed within 0.05 eV on a centre and 1 point on a share nine times in ten, but another choice of orbitals often changes a share by 10 to 60% of itself, and typically moves a centre by 0.1 eV, or by 0.3 for an early metal's d and 0.7 for a metal's p."}, "notes": ["Our DFT code projects the states on free atoms' orbitals, made orthogonal by Löwdin's method, and our own script averages over energy, so counts and shares are approximate.", "A shell's centre is the mean energy of the middle 80% of its filled states, over all its element's atoms, and its marks are the means around their 10% and 90% points. Its count includes its share of the bonds, so a formally empty shell has one too.", "In our tests against measurement (in arXiv:1505.05245 and arXiv:2007.11150), r²SCAN put the d states of Zn and Cd 1.6 to 3.2 eV too high.", "Energies are from the Fermi level, and states are counted down to −17 eV. A shell may have gaps between its marks, so its centre is a mean and needn't be a level. Weight in a distant band can pull a mark far out, and the centre too.", "Densities of states are of both spins, and are converged to about 5%, except beside narrow peaks and in dips. Those at the Fermi level are averaged over about 0.1 eV, so beside a steep edge they take in its tail."], "caution": "Some of these results are doubtful; see the notes after them.", "structure": {"cell": {"a": 9.673, "b": 4.408, "c": 9.637, "beta": 107.74}, "sites": [["Mg", "4i", 0.0926, 0, 0.401], ["Mg", "4i", 0.2546, 0, 0.7395], ["Mg", "4i", 0.3996, 0, 0.0992], ["Zn", "4i", 0.3889, 0, 0.3953], ["Ga", "4i", 0.1115, 0, 0.1136]], "relaxed_in": "r²SCAN", "starting_structure": "a calculated one from the Alexandria database"}, "values": {"filled_shells": {"Zn 3d": {"electrons_per_atom": 10.0, "centre_eV": -7.66, "lower_mark_eV": -8.0, "upper_mark_eV": -7.4}, "Ga 4s": {"electrons_per_atom": 1.5, "centre_eV": -6.48, "lower_mark_eV": -8.9, "upper_mark_eV": -2.0}, "Ga 4p": {"electrons_per_atom": 3.5, "centre_eV": -2.8, "lower_mark_eV": -6.1, "upper_mark_eV": -0.7}}, "states_at_the_fermi_level_per_eV_per_atom": 0.3, "mean_states_per_eV_per_atom_in_ranges_from_the_fermi_level": {"−1.5 to 0 eV": 0.33, "−0.3 to 0 eV": 0.31, "0 to 0.3 eV": 0.3, "0 to 1.5 eV": 0.34}, "shares_at_the_fermi_level_percent": {"Ga 4p": 31, "Ga 4s": 5, "the rest": 63}, "states_at_the_fermi_level_per_eV_per_atom_of_its_element": {"Zn 3d": 0.004, "Ga 4s": 0.073, "Ga 4p": 0.47}}, "ground_state": {"method": "r²SCAN", "program": "our DFT code", "energy_above_hull_meV_per_atom": 58, "magnetic_order": "none"}, "notes_on_the_results": {"notes": ["Within 1.5 eV of the Fermi level the density of states, per eV and atom and averaged over about 0.1 eV, is highest (0.41) at the upper end of that range. Within 1.5 eV of the Fermi level it is lowest (0.29) at +0.20 eV.", "The rest of the states lies in shells that aren't named, such as most elements' outer s, or in no orbital, as between the atoms. At the Fermi level it is so large that the named shells are a poor description. Most metals' empty p shells aren't projected on, so their neighbours' counts and shares take in part of that weight."]}, "run_times": {"this_property": ["Our DFT code, r²SCAN single point with density of states (10 atoms, 9×9×9 k-mesh, 17×17×17 k-mesh for the density of states): 88 s on 16 vCPUs (AMD EPYC)."]}}